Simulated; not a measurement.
{"formula": "DyNi2Si2", "space_group": "I4/mmm", "property": "relaxed structure and formation energy", "method": {"name": "r²SCAN", "program": "our DFT code", "known_error": "On compounds of trivalent lanthanides with 4f in the core in our tests, it missed measured volumes by 1.5% and five formation enthalpies by 0.1 eV per atom on average. Its competing phases and elements may have used one too. Put on one zero, their energies agreed within 0.13 meV per atom in nine of ten, but about one magnetic run in fifty ended in another state."}, "notes": ["A learned potential took the relaxation's first steps, and DFT finished it. No distortion of lower symmetry was looked for, except any that an order of spins or orbitals brings, so the crystal may be unstable against one.", "The hull is built from a list of measured and predicted phases of these elements, in the same method. Most of those were relaxed by a learned potential and then loosely by DFT, which in a few left the potential's cell as it was.", "The states at the Fermi level are averaged over about 0.1 eV.", "Dy is calculated as trivalent, with its 4f electrons held in the core, so their moment and levels are left out. Its PAW file is pslibrary's, regenerated with an added f projector that was set by agreement with VASP."], "caution": "Some of these results are doubtful; see the notes after them.", "values": {"formation_energy_eV_per_atom": -0.881, "energy_above_hull_meV_per_atom": 0, "band_gap_eV": 0.0, "states_at_fermi_level_per_eV_per_atom": 0.6, "unenhanced_sommerfeld_coefficient_mJ_per_K2_per_mol_of_atoms": 1.42, "density_g_per_cm3": 7.59, "volume_Å3_per_atom": 14.71, "magnetic_order_without_4f_moments": "none", "dimensions_of_bonding": 3, "is_polar": false, "nearest_neighbours_Å": {"Ni–Si": 2.29, "Dy–Si": 3.04}, "neighbours": {"Dy": "8 Si at 3.04 Å and 8 Ni at 3.08 Å [2 more Si at 3.53 Å]", "Ni": "4 Si at 2.29 Å, 4 Ni at 2.79 Å and 4 Dy at 3.08 Å", "Si": "4 Ni at 2.29 Å, 1 Si at 2.42 Å and 4 Dy at 3.04 Å [1 more Dy at 3.53 Å]"}, "shortest_distances_of_other_pairs_Å": {"Dy–Dy": 3.94}, "lowest_mixture_of_other_formulas": [{"formula": "DyNi3Si2", "space_group": "C2/m", "share_of_atoms": 0.6, "formation_energy_eV_per_atom": -0.783, "structure_is_from": "Alexandria"}, {"formula": "DyNiSi2", "space_group": "Cmcm", "share_of_atoms": 0.4, "formation_energy_eV_per_atom": -0.881, "structure_is_from": "the Materials Project"}], "energy_above_that_mixture_meV_per_atom": -59}, "structure": {"cell": {"a": 3.94, "c": 9.473}, "sites": [["Dy", "2a", 0, 0, 0], ["Ni", "4d", 0, 0.5, 0.25], ["Si", "4e", 0, 0, 0.3723]], "relaxed_in": "r²SCAN", "before_relaxation": {"source": "a calculated one from the Materials Project", "space_group": "I4/mmm", "cell": {"a": 3.94, "c": 9.478}, "sites": [["Dy", "2a", 0, 0, 0], ["Ni", "4d", 0, 0.5, 0.25], ["Si", "4e", 0, 0, 0.3725]]}}, "measured": ["The measured magnetic order of its Dy atoms is antiferromagnetic, by neutron diffraction, at low temperature (Garnier et al., Journal of Magnetism and Magnetic Materials, 1995). The calculation holds the 4f electrons of Dy in the core, and so leaves out their moments.", "The measured Néel temperature of its Dy atoms is 6 K, by specific heat and neutron diffraction (Garnier et al., Journal of Magnetism and Magnetic Materials, 1995). The calculation holds the 4f electrons of Dy in the core, and so leaves out their moments.", "The measured direction of the moments of its Dy atoms is along c, by magnetisation measurements, on a single crystal (Garnier et al., Journal of Magnetism and Magnetic Materials, 1995). The calculation holds the 4f electrons of Dy in the core, and so leaves out their moments.", "A real order can be non-collinear, or repeat over a longer distance than any of the few arrangements that are calculated."], "notes_on_the_results": {"notes": ["The formation energy is relative to hcp Dy (with weak ferromagnetic 5d moments in r²SCAN; another order or stacking of that metal may lie slightly lower), ferromagnetic fcc Ni and diamond Si.", "Another structure of this formula, one built by analogy with a form of DyPt₂Si₂, in space group P4/nmm, lies 4 meV per atom above the crystal, which counts as a tie, and has nearly the same volume.", "The relaxed crystal is itself among the listed phases, one from the Materials Project, and the Materials Project or the COD lists a sample in its space group.", "Formation energies here have false steps from one lanthanide to the next. The energy above the hull mostly cancels these steps. These calculations overstate the lanthanides' contraction. In our r²SCAN tests against measured cells, insulators' volumes were typically 2% too large with Pr or Nd and 1 to 2% too small with Dy to Tm, against 0.5% too large with Y, La or Lu.", "No lower state came from starting with parallel or opposed spins."]}, "run_times": {"relaxation_and_ground_state": ["The learned potential PET-OMat, first guess at the structure, which DFT may not use (5 atoms): 11 s on 4 vCPUs (AMD EPYC).", "Our DFT code, r²SCAN single point, 11 runs: from 6 s (5 atoms, 512 k-points, light settings) to 29 s (10 atoms, 256 k-points, spin-polarised, light settings) on 4 vCPUs, summing to 2.2 min.", "Our DFT code, r²SCAN relaxation, 2 runs (5 atoms): 9 s (512 k-points, 5 steps) and 11 s (1,200 k-points, 6 steps) on 4 vCPUs (AMD EPYC).", "Our DFT code, r²SCAN single point with band energies (5 atoms, 600 k-points, bands at 284 k-points): 12 s on 4 vCPUs (AMD EPYC).", "Together these used 12 vCPU-minutes."]}}